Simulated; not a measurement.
{"formula": "Li2HgHfF8", "space_group": "I-4", "property": "band gap", "method": {"name": "HSE06, without phonons or spin–orbit coupling, but for the values that name the coupling", "program": "dft"}, "notes": ["HSE06's band edges were sought on its k-mesh, at points where the ground state's bands lie at or near their edges, and where its own levels pointed to a narrower gap. So a place that symmetry doesn't fix is usually taken from those bands, and is only rough.", "The change that spin–orbit coupling makes to the gap is from HSE06 made self-consistent with it.", "Coordinates of k are in the reciprocal axes of the conventional cell."], "structure": {"cell": {"a": 5.107, "c": 10.688}, "sites": [["Li", "2a", 0, 0, 0], ["Li", "2c", 0, 0.5, 0.25], ["Hg", "2b", 0, 0, 0.5], ["Hf", "2d", 0, 0.5, 0.75], ["F", "8g", 0.1434, 0.2868, 0.9099], ["F", "8g", 0.1877, 0.7841, 0.3171]], "relaxed_in": "r²SCAN", "starting_structure": "a calculated one, made by putting other elements into a structure from the Materials Project or the Crystallography Open Database and relaxing it with the learned potential PET-OMat"}, "values": {"band_gap_eV": 6.07, "gap_type": "indirect", "valence_top_at": "near k = (0.22, 0.39, 0.11)", "conduction_bottom_at": "Γ", "least_direct_gap_eV": 6.29, "least_direct_gap_at": "Γ", "band_gap_with_spin_orbit_eV": 5.88, "least_direct_gap_with_spin_orbit_eV": 6.08}, "ground_state": {"method": "r²SCAN", "program": "dft", "energy_above_hull_meV_per_atom": 0, "band_gap_eV": 4.6, "band_gap_with_spin_orbit_eV": 4.41, "magnetic_order": "none"}, "notes_on_the_results": {"on_the_method": {"known_error": "In our tests on 19 halides to which it gave over 6 eV, HSE06 was 2 eV narrower than the measured gap on average."}}, "run_times": {"this_property": ["HSE06 single point with band energies, 2 runs (12 atoms): 12 s (4×4×4 k-mesh, bands at 1 k-point) and 18 s (32 k-points, bands at 2 k-points) on 16 vCPUs.", "HSE06+SOC single point with band energies (12 atoms, 32 k-points, bands at 2 k-points): 74 s on 16 vCPUs (Intel Xeon).", "Together these used 28 vCPU-minutes."]}}